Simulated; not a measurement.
{"formula": "HgZnS2", "space_group": "P-4m2", "property": "point defect", "of": {"defect": "Zn on Hg's site"}, "method": {"name": "DD-RSH-CAM supercell at one k-point, with the atoms held where r²SCAN left them after a search in PBEsol, and corrected for its size", "program": "VASP 6.6.1, with our DFT code for the band gap and the permittivities, and pydefect 0.10.1 for the correction"}, "notes": ["Charges from +2 to −2 were calculated, in a supercell of 48 atoms whose images lie 10.6 Å apart. There, at one mean-value k-point, away from Γ, VASP relaxed 16 defect structures with PBEsol, and then, with r²SCAN, the best at each charge that the defect held. A relaxation stops, often at its first step in the second functional, once it is predicted to gain under 4 meV more in the first or 8 meV in the second, and that gain is counted. One that runs out of steps may have up to 50 meV left. The size correction (after Kumagai and Oba) uses a static permittivity of 11.9 to 17.4 by axis.", "An electron that might trap itself beside it wasn't sought. This Zn has no valence electron left to give once the defect's charge is 0, so at +2 the further holes are on the host's atoms. Only the nearest neighbours are listed, so longer bonds may be left out."], "caution": "Some of these results are doubtful; see the notes after them.", "structure": {"cell": {"a": 3.963, "c": 5.744}, "sites": [["Hg", "1a", 0, 0, 0], ["Zn", "1c", 0.5, 0.5, 0.5], ["S", "2g", 0, 0.5, 0.28]], "relaxed_in": "r²SCAN", "starting_structure": "a calculated one from the Open Quantum Materials Database"}, "values": {"host_band_gap_eV": 1.91, "stable_charges": [2, 0], "further_charges_may_be_stable": true, "transition_levels": [{"charges": "+2/0", "above_valence_band_eV": 0.01, "below_conduction_band_eV": 1.9}]}, "ground_state": {"method": "r²SCAN", "program": "our DFT code", "energy_above_hull_meV_per_atom": 34, "magnetic_order": "none"}, "notes_on_the_results": {"notes": ["VASP then ran DD-RSH-CAM on two of the defect's structures and on the perfect cell, with the atoms held. Those are the states that were stable in r²SCAN or might become so, and the hybrid hasn't tested any other charge. The valence-band top is the perfect cell's highest level, moved by r²SCAN's step from its k-point to the true top, and the gap of 1.9 eV is DD-RSH-CAM's by our DFT code. These values leave out spin–orbit coupling, which narrows the ground state's gap by 0.02 eV. DD-RSH-CAM's share of exact exchange falls from 100% at short range to 14% at long range, which is the inverse of the crystal's electronic permittivity, and is half way between at 0.4 Å.", "As the Fermi level rises through the gap, the defect's charge goes from +2 to 0. (+2/0) lies 0.01 eV above the valence-band top and 1.90 eV below the conduction-band bottom. It takes more than one electron at once, and there the charge +1 lies at most 0.01 eV higher (which is what a free hole adds to the charge of 0), so the size of any negative U isn't known. No negative state was found to be stable in the gap.", "Counting from the valence-band top, the study from r²SCAN's energies, in HSE06's gap of 1.5 eV, has no level in the gap.", "At a charge of 0, it has 4 S at 2.37 Å, where Hg had 4 S at 2.55 Å. At a charge of +2, it has 4 S at 2.24 to 2.45 Å, where Hg had 4 S at 2.55 Å, and lies 0.5 Å off the site, and 2 S atoms have moved 0.9 Å off their sites, and two S have formed a bond of 2.14 Å.", "That near the valence-band top, and at so high a charge, (+2/0) may not lie in the gap at all, given the error of the correction for the cell's size.", "The remaining notes are on the crystal's structure and ground state.", "Learned potentials relaxed some other structures of this formula and put them higher, and DFT didn't calculate them, so one may still be lower.", "Without spin–orbit coupling, a narrow gap in r²SCAN of a compound of Sb, Te, Hg or Tl can be too wide as well as too narrow."], "on_the_method": {"known_error": "This sort of defect wasn't checked systematically, but donors' levels deeper than 0.1 eV were 0.4 eV from measured ones on average, and anion vacancies' 0.2 eV."}}, "run_times": {"this_property": ["Our DFT code, r²SCAN DFPT permittivity and Born charges with their ground state (4 atoms, 256 k-points, 864-point k-mesh for the density and further k-points of its own for the field's response): 61 s on 4 vCPUs (AMD EPYC).", "Our DFT code, RPA@r²SCAN dielectric matrix at one q-point with its ground state (4 atoms, 4 k-points, 810 empty bands, 150 eV screening cutoff): 9 s on 4 vCPUs (AMD EPYC).", "Our DFT code, DD-RSH-CAM single point (4 atoms, 245 k-points): 29 s on 16 vCPUs (AMD EPYC).", "Our DFT code, DD-RSH-CAM's screened stand-in single point with band energies (4 atoms, 245 k-points, bands at 2 k-points): 43 s on 16 vCPUs (AMD EPYC).", "Our DFT code, r²SCAN single point (4 atoms, 96 k-points): 6 s on 4 vCPUs (AMD EPYC).", "Our DFT code, HSE06 single point with band energies (4 atoms, 245 k-points, bands at 2 k-points): 23 s on 16 vCPUs (AMD EPYC).", "Our DFT code, r²SCAN single point with band energies (4 atoms, 216 k-points, bands at 4 k-points): 6 s on 4 vCPUs (AMD EPYC).", "Our DFT code, r²SCAN DFPT Γ-point phonons, permittivity and Born charges with their ground state (4 atoms, 256 k-points, 864-point k-mesh for the density and further k-points of its own for the field's response): 69 s on 4 vCPUs (AMD EPYC).", "pydefect, finite-size charge corrections, 14 runs: 2 to 3 s each on 4 vCPUs, summing to 29 s.", "Its runs, timed or not, include those on the perfect crystal, and the semilocal search for the defect's structures."]}}